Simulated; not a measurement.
{"formula": "SnNS", "space_group": "P2_1/c", "property": "infrared spectrum", "method": {"name": "r²SCAN+rVV10, from the harmonic vibrations at Γ and the Born charges, with the response to a field in r²SCAN", "program": "dft", "known_error": "In our tests of r²SCAN on 200 measured infrared and Raman lines of 41 crystals, half of the frequencies were within 1.6% and nine in ten within 7%, soft ones worst, but no intensity was compared with a measurement."}, "notes": ["By symmetry, the optical modes are 9Ag + 9Bg, seen in Raman spectra alone; and 8Au + 7Bu, seen in infrared spectra alone.", "Only a few kinds of bond are examined in naming a mode's motion, so it may also stretch others.", "The lines are at their harmonic, transverse frequencies, and a negative one is imaginary. Stability away from Γ wasn't calculated. Intensities are areas, averaged over directions and for a mole of the formula as it's written. A relative one has the largest as 100, and is null where symmetry forbids the line. Brackets give the direction of the field that is absorbed. Only the main shares of the kinetic energy are given.", "The values leave out spin–orbit coupling.", "The remaining notes are on the crystal's structure and ground state.", "The gap in r²SCAN+rVV10 is typically 20 to 30% too narrow, by our tests."], "caution": "Some of these results are doubtful; see the notes after them.", "values": {"infrared_active_lines": 15, "strongest_line_cm-1": null, "as_calculated_for_the_unstable_structure": {"strongest_line_cm-1": null, "its_intensity_km_per_mol": null, "total_intensity_km_per_mol": 1872, "highest_polar_longitudinal_frequency_cm-1": 313, "lines": [{"frequency_cm-1": -78, "symmetry": "Bu (⊥ b)", "relative_intensity": 100, "raman_active": false, "kinetic_energy": "S 79%, Sn 21%", "motion": "stretches Sn–S"}, {"frequency_cm-1": -70, "symmetry": "Au (∥ b)", "relative_intensity": 94, "raman_active": false, "kinetic_energy": "S 77%, Sn 22%", "motion": "stretches Sn–S"}, {"frequency_cm-1": 13, "symmetry": "Au (∥ b)", "relative_intensity": 0, "raman_active": false, "kinetic_energy": "N 87%", "motion": "shifts N₂ groups"}, {"frequency_cm-1": 15, "symmetry": "Ag", "relative_intensity": null, "raman_active": true, "kinetic_energy": "Sn 100%"}, {"frequency_cm-1": 15, "symmetry": "Bg", "relative_intensity": null, "raman_active": true, "kinetic_energy": "Sn 100%"}, {"frequency_cm-1": 27, "symmetry": "Bu (⊥ b)", "relative_intensity": 0, "raman_active": false, "kinetic_energy": "N 100%", "motion": "shifts N₂ groups"}, {"frequency_cm-1": 40, "symmetry": "Au (∥ b)", "relative_intensity": 0, "raman_active": false, "kinetic_energy": "N 91%", "motion": "shifts N₂ groups"}, {"frequency_cm-1": 48, "symmetry": "Bu (⊥ b)", "relative_intensity": 0, "raman_active": false, "kinetic_energy": "N 69%, Sn 29%", "motion": "shifts N₂ groups"}, {"frequency_cm-1": 55, "symmetry": "Ag", "relative_intensity": null, "raman_active": true, "kinetic_energy": "Sn 100%"}, {"frequency_cm-1": 57, "symmetry": "Bu (⊥ b)", "relative_intensity": 0, "raman_active": false, "kinetic_energy": "Sn 77%, N 22%"}, {"frequency_cm-1": 68, "symmetry": "Bg", "relative_intensity": null, "raman_active": true, "kinetic_energy": "Sn 84%"}, {"frequency_cm-1": 73, "symmetry": "Au (∥ b)", "relative_intensity": 0, "raman_active": false, "kinetic_energy": "Sn 75%"}, {"frequency_cm-1": 86, "symmetry": "Ag", "relative_intensity": null, "raman_active": true, "kinetic_energy": "N 82%", "motion": "turns N₂ groups"}, {"frequency_cm-1": 89, "symmetry": "Au (∥ b)", "relative_intensity": 0, "raman_active": false, "kinetic_energy": "N 97%", "motion": "shifts N₂ groups"}, {"frequency_cm-1": 91, "symmetry": "Bu (⊥ b)", "relative_intensity": 0, "raman_active": false, "kinetic_energy": "N 91%", "motion": "shifts N₂ groups"}, {"frequency_cm-1": 92, "symmetry": "Bg", "relative_intensity": null, "raman_active": true, "kinetic_energy": "N 99%", "motion": "turns N₂ groups"}, {"frequency_cm-1": 97, "symmetry": "Ag", "relative_intensity": null, "raman_active": true, "kinetic_energy": "Sn 68%, N 21%"}, {"frequency_cm-1": 127, "symmetry": "Bg", "relative_intensity": null, "raman_active": true, "kinetic_energy": "N 95%", "motion": "turns N₂ groups"}, {"frequency_cm-1": 130, "symmetry": "Ag", "relative_intensity": null, "raman_active": true, "kinetic_energy": "N 97%", "motion": "turns N₂ groups"}, {"frequency_cm-1": 135, "symmetry": "Au (∥ b)", "relative_intensity": 0, "raman_active": false, "kinetic_energy": "Sn 92%"}, {"frequency_cm-1": 135, "symmetry": "Bg", "relative_intensity": null, "raman_active": true, "kinetic_energy": "Sn 90%"}, {"frequency_cm-1": 178, "symmetry": "Bg", "relative_intensity": null, "raman_active": true, "kinetic_energy": "S 100%", "motion": "stretches Sn–S"}, {"frequency_cm-1": 178, "symmetry": "Ag", "relative_intensity": null, "raman_active": true, "kinetic_energy": "S 100%", "motion": "stretches Sn–S"}, {"frequency_cm-1": 200, "symmetry": "Ag", "relative_intensity": null, "raman_active": true, "kinetic_energy": "S 100%", "motion": "stretches Sn–S"}, {"frequency_cm-1": 200, "symmetry": "Bu (⊥ b)", "relative_intensity": 0, "raman_active": false, "kinetic_energy": "S 100%", "motion": "stretches Sn–S"}, {"frequency_cm-1": 211, "symmetry": "Bg", "relative_intensity": null, "raman_active": true, "kinetic_energy": "S 94%", "motion": "stretches Sn–S"}, {"frequency_cm-1": 212, "symmetry": "Au (∥ b)", "relative_intensity": 0, "raman_active": false, "kinetic_energy": "S 94%", "motion": "stretches Sn–S"}, {"frequency_cm-1": 266, "symmetry": "Ag", "relative_intensity": null, "raman_active": true, "kinetic_energy": "S 86%", "motion": "stretches Sn–S"}, {"frequency_cm-1": 278, "symmetry": "Bg", "relative_intensity": null, "raman_active": true, "kinetic_energy": "S 85%", "motion": "stretches Sn–S"}, {"frequency_cm-1": 278, "symmetry": "Au (∥ b)", "relative_intensity": 0, "raman_active": false, "kinetic_energy": "S 85%", "motion": "stretches Sn–S"}, {"frequency_cm-1": 301, "symmetry": "Bu (⊥ b)", "relative_intensity": 4, "raman_active": false, "kinetic_energy": "S 79%, Sn 21%", "motion": "stretches Sn–S"}, {"frequency_cm-1": 2375, "symmetry": "Ag", "relative_intensity": null, "raman_active": true, "kinetic_energy": "N 100%", "motion": "stretches N–N"}, {"frequency_cm-1": 2375, "symmetry": "Bg", "relative_intensity": null, "raman_active": true, "kinetic_energy": "N 100%", "motion": "stretches N–N"}]}}, "structure": {"cell": {"a": 9.331, "b": 4.037, "c": 8.149, "beta": 102.59}, "sites": [["Sn", "4e", 0.1607, 0.2479, 0.1648], ["N", "4e", 0.514, 0.0841, 0.0539], ["S", "4e", 0.1194, 0.7498, 0.4046]], "relaxed_in": "r²SCAN+rVV10", "starting_structure": "a calculated one from the Alexandria database"}, "ground_state": {"method": "r²SCAN+rVV10", "program": "dft", "energy_above_hull_meV_per_atom": 65, "magnetic_order": "none"}, "notes_on_the_results": {"notes": ["The mode at 78i cm⁻¹ would give the strongest line if its frequency were real. The second strongest line, at 70i cm⁻¹, is 94% as strong as the strongest, so a small error could make them change places. No line or strength counts as a value, since the structure is unstable.", "The Born charges, as means over directions and each element's atoms, are 3.60 for Sn, −0.02 for N and −3.58 for S. A line's dipole needn't follow from the mean Born charges, since their principal values run from 1.01 to 4.96 for Sn and from −4.93 to −1.00 for S.", "An imaginary frequency means that in r²SCAN+rVV10 the crystal would distort along that vibration. Moving the atoms along the vibration at 78i cm⁻¹ would lower the space group to Pc."]}, "run_times": {"this_property": ["r²SCAN+rVV10 finite-difference Γ-point phonons with their ground state (12 atoms, 48 k-points): 73 s on 16 vCPUs (Intel Xeon).", "r²SCAN DFPT permittivity and Born charges with their ground state (12 atoms, 48 k-points, 144-point k-mesh for the density and further k-points of its own for the field's response): 71 s on 16 vCPUs (Intel Xeon).", "Together these used 38 vCPU-minutes."]}}